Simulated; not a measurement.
{"material": "amorphous SiO₂/largely crystalline HfO₂ with an oxide layer of 75% Zr and 25% Sc", "family": "dipole layers between amorphous silica and largely crystalline hafnia", "design": {"dopant": "Zr", "codopant": "Sc", "share": 25}, "added_cations_1e14_per_cm2": {"Sc": 1.81, "Zr": 5.44}, "method": "Learned potentials made this structure. NEP89 quenched the two films, and PET-MAD relaxed them, and then, with every mass set to 25 u, melted the middle of the stack at 5000 K, held it at 3200 K for 4.5 ps, cooled it to 1400 K in 9 ps and then to 100 K, and relaxed it. r²SCAN at 500 eV (PAW, Γ point, dipole correction) then relaxed it for up to 12 steps, towards 0.12 eV/Å. Atoms tagged 0 stayed where the potentials put them, and those tagged 2 moved as one body. The undoped stacks' and crystalline oxides' values were calculated beforehand in the DFT code, with the same PAW files. A threshold shift is the vacuum step of a blank, which is the same stack with a layer of HfO₂, less this stack's.", "check_against_measurements": "This method missed its check: for six elements, differences between mean shifts were 0.32 V off, where 0.25 was allowed and predicting no change gives 0.44. That supports a large change's direction, and not its size. The other quantities are unchecked. Measured with Sc alone, in other stacks: −0.05 V for a whole film of its oxide, with fixed charge taken out (Adachi et al., ECS Transactions 11(4), 157, 2007). No measured shift was compared for Zr.", "limits": "There is no silicon channel, gate metal or fixed charge, and the layer was put at the interface by hand. The potentials have no explicit long-range electrostatics. PET-MAD's energies favour large dipoles more than r²SCAN's do, so it probably exaggerates differences between layers. The slab's free faces can set its gap. The melt's height is fixed by an assumed volume for each oxide, which the added thickness mostly repeats.", "note": "This is one small glass. Its step scatters from glass to glass by 0.6 to 1.2 V, depending on the layer, so only the mean of many is a prediction. A state's shares are as the DFT code divides it among the atoms, and another division would give other shares.", "zero_of_the_shifts": "The blank only adds HfO₂ to HfO₂, which should shift nothing, yet its vacuum step lies 0.26 ± 0.05 V from that of the stack with no layer, for an unknown cause. So the zero of these shifts is unsure by about that much, and those from the blank were mostly more negative than the measured ones. This layer's mean shift is negative from the blank and positive from the stack with no layer, so the calculation doesn't show which way it moves a threshold.", "threshold_shift_of_all_cells_V": {"mean": -0.095, "standard_error": 0.066, "cells": 127, "mean_from_the_stack_with_no_layer": 0.167}, "r2SCAN": {"vacuum_step_hafnia_less_silica_eV": -2.3, "slab_gap_eV": 3.894, "highest_filled_state_shares": {"Si": 0.02, "O": 0.95, "Hf": 0.0, "Zr": 0.02, "Sc": 0.01}, "lowest_empty_state_shares": {"Si": 0.0, "O": 0.39, "Hf": 0.61, "Zr": 0.0, "Sc": 0.0}, "threshold_shift_V": 0.208, "largest_force_left_eV_per_angstrom": 0.084, "dopants": {"Sc": {"effective_coordination_number": 4.73, "oxygen_bond_angstrom": 2.082, "share_of_its_oxygens_on_Si": 0.5, "share_of_its_oxygens_on_Hf": 0.4}, "Zr": {"effective_coordination_number": 4.74, "oxygen_bond_angstrom": 2.045, "share_of_its_oxygens_on_Si": 0.5, "share_of_its_oxygens_on_Hf": 0.33}}, "Si_O_Si_bridges": 41, "oxygens_on_one_Si": 14, "O_O_bonds": 0}, "structure_from_the_learned_potentials": {"cell_angstrom": [10.5, 10.5, 29.0], "elements": "Si O Si Si Si O O O O Si O O Si O O O O O Si O O Si O O Si Si O Si O Si O O O O Si O O Si O Si O O O Si Si O Si Si Si O Si O O O Si O O O O O O O O Si O O O O O Si O O O Hf Hf Hf Hf Hf Hf O Hf O Hf O O O O O Hf Hf O O O O Hf O O O Hf O O O O O Hf O O O O Hf Hf Hf Hf O O O O O O O O Hf O Hf O O O Hf O O O O Hf O O O O Hf O Hf O O Hf O Zr O Zr O Zr O O Sc O O Zr Zr Sc O O O O O Zr O O O O", "tags": "11110110001110111110001100100110001001000111100100111100011001000011011112122121111121212221122221111212121121221211221111211221112211222222122211111111111111111111111", "positions_angstrom": [[1.069, 6.561, 12.161], [1.816, 7.304, 13.426], [8.9, 6.54, 11.291], [2.473, 7.574, 9.48], [8.864, 7.868, 6.35], [9.802, 2.242, 12.211], [2.989, 4.323, 12.1], [5.533, 2.681, 6.688], [7.373, 4.471, 6.048], [2.384, 2.802, 8.903], [4.943, 8.181, 12.05], [9.215, 5.272, 10.284], [7.069, 4.784, 12.828], [10.433, 10.126, 8.578], [5.091, 10.426, 10.662], [8.884, 1.287, 9.809], [1.789, 6.826, 10.737], [3.408, 1.772, 9.665], [7.302, 7.54, 9.177], [9.747, 3.645, 5.399], [7.304, 3.575, 8.492], [9.928, 2.061, 5.779], [0.569, 5.069, 12.376], [8.241, 7.781, 10.475], [4.35, 5.27, 8.808], [6.373, 3.944, 7.198], [3.266, 8.867, 10.033], [0.784, 9.171, 7.566], [3.167, 4.187, 8.688], [4.534, 4.318, 11.79], [5.058, 2.76, 12.067], [6.188, 0.344, 5.669], [8.029, 0.079, 7.514], [1.421, 7.861, 8.252], [8.977, 1.104, 11.409], [2.064, 2.247, 7.44], [4.922, 0.519, 8.021], [6.466, 2.401, 11.368], [10.311, 8.581, 6.429], [8.949, 4.845, 6.18], [3.718, 6.763, 8.887], [5.9, 8.269, 9.464], [9.486, 10.151, 11.844], [8.33, 4.82, 8.96], [4.83, 1.053, 9.541], [1.906, 10.106, 6.883], [2.13, 1.106, 6.306], [2.903, 1.079, 14.22], [5.07, 1.144, 6.521], [5.334, 5.141, 7.539], [4.813, 8.839, 10.589], [7.119, 9.168, 13.825], [6.081, 2.026, 9.855], [7.15, 5.942, 9.075], [7.746, 10.481, 5.908], [3.649, 1.097, 5.723], [9.071, 6.394, 5.675], [4.936, 4.886, 10.299], [7.347, 3.769, 11.564], [9.815, 1.931, 7.408], [0.899, 1.515, 5.308], [7.441, 1.271, 12.042], [9.45, 4.824, 7.737], [9.256, 0.728, 8.347], [8.181, 7.773, 7.835], [7.981, 8.925, 5.469], [5.497, 5.173, 12.815], [5.211, 8.053, 15.814], [8.751, 1.072, 5.191], [1.131, 7.356, 14.921], [7.944, 6.109, 12.527], [1.213, 2.97, 10.006], [1.803, 8.985, 19.72], [7.098, 9.12, 23.38], [5.27, 7.666, 17.732], [8.848, 6.536, 22.281], [5.345, 1.284, 22.278], [3.653, 5.04, 19.667], [5.346, 6.534, 22.282], [5.236, 5.125, 15.583], [6.853, 5.052, 19.722], [7.094, 0.818, 18.168], [8.8, 2.002, 18.184], [3.556, 6.296, 18.024], [1.844, 10.415, 23.749], [8.956, 1.024, 20.058], [0.101, 5.128, 21.801], [1.918, 6.312, 20.134], [0.097, 9.123, 23.38], [1.846, 6.534, 22.285], [0.093, 10.377, 21.796], [1.716, 1.018, 20.109], [3.767, 3.55, 18.186], [3.594, 10.372, 21.794], [0.097, 3.871, 23.382], [7.098, 2.398, 21.99], [1.844, 2.721, 23.806], [5.313, 3.738, 20.052], [8.97, 7.308, 18.157], [8.922, 8.86, 19.858], [8.817, 6.01, 19.875], [8.848, 7.972, 23.807], [8.73, 5.708, 16.754], [5.346, 10.413, 23.751], [7.144, 9.899, 19.628], [0.098, 7.653, 21.99], [6.394, 5.823, 17.91], [2.127, 1.609, 12.903], [8.844, 10.414, 23.755], [3.645, 10.086, 19.623], [8.848, 1.285, 22.28], [3.597, 9.121, 23.379], [0.076, 10.089, 19.63], [1.846, 7.974, 23.809], [5.393, 0.908, 20.185], [7.431, 3.408, 18.699], [7.098, 10.371, 21.795], [3.596, 7.647, 21.993], [5.392, 8.941, 19.581], [3.577, 8.864, 17.979], [1.881, 8.161, 16.109], [5.438, 2.261, 18.643], [0.096, 2.405, 21.987], [1.918, 2.338, 18.463], [10.458, 8.717, 17.837], [7.097, 7.647, 21.991], [8.843, 5.163, 23.752], [1.957, 7.638, 18.155], [0.884, 5.855, 15.37], [7.278, 8.375, 17.964], [5.346, 2.721, 23.804], [3.593, 5.12, 21.799], [0.315, 5.004, 19.72], [5.732, 2.896, 16.708], [7.094, 5.121, 21.796], [3.596, 2.398, 21.991], [5.344, 5.162, 23.754], [3.595, 3.869, 23.382], [8.848, 2.722, 23.808], [1.844, 1.286, 22.276], [3.68, 2.373, 14.845], [5.347, 7.972, 23.805], [7.097, 3.869, 23.38], [1.846, 5.164, 23.761], [1.266, 3.194, 12.022], [1.767, 3.485, 16.754], [3.905, 3.787, 16.108], [10.104, 7.359, 12.056], [9.017, 9.27, 13.529], [10.275, 3.456, 18.514], [8.701, 2.905, 16.319], [9.049, 2.365, 14.248], [1.943, 3.774, 19.883], [4.023, 10.399, 13.973], [10.476, 4.357, 16.271], [6.995, 4.497, 16.297], [0.43, 10.014, 16.069], [0.149, 0.86, 17.882], [0.092, 3.368, 14.543], [5.281, 6.298, 20.192], [3.622, 1.12, 18.302], [1.843, 0.507, 15.327], [5.184, 8.838, 13.969], [0.396, 6.153, 18.095], [9.43, 0.322, 14.755], [7.565, 4.074, 14.219], [10.272, 8.299, 14.828]]}, "structure_after_r2SCAN": {"cell_angstrom": [10.5, 10.5, 29.0], "elements": "Si O Si Si Si O O O O Si O O Si O O O O O Si O O Si O O Si Si O Si O Si O O O O Si O O Si O Si O O O Si Si O Si Si Si O Si O O O Si O O O O O O O O Si O O O O O Si O O O Hf Hf Hf Hf Hf Hf O Hf O Hf O O O O O Hf Hf O O O O Hf O O O Hf O O O O O Hf O O O O Hf Hf Hf Hf O O O O O O O O Hf O Hf O O O Hf O O O O Hf O O O O Hf O Hf O O Hf O Zr O Zr O Zr O O Sc O O Zr Zr Sc O O O O O Zr O O O O", "tags": "11110110001110111110001100100110001001000111100100111100011001000011011112122121111121212221122221111212121121221211221111211221112211222222122211111111111111111111111", "positions_angstrom": [[1.11, 6.495, 12.041], [1.96, 7.259, 13.213], [8.929, 6.532, 11.239], [2.471, 7.564, 9.448], [8.864, 7.868, 6.35], [9.902, 2.16, 12.118], [3.061, 4.309, 12.154], [5.533, 2.681, 6.688], [7.373, 4.471, 6.048], [2.384, 2.802, 8.903], [5.024, 8.105, 11.963], [9.251, 5.284, 10.239], [7.181, 4.712, 12.728], [10.433, 10.126, 8.578], [5.065, 10.408, 10.657], [8.856, 1.315, 9.776], [1.758, 6.713, 10.601], [3.432, 1.796, 9.671], [7.297, 7.542, 9.161], [9.747, 3.645, 5.399], [7.304, 3.575, 8.492], [9.928, 2.061, 5.779], [0.567, 5.036, 12.311], [8.22, 7.781, 10.482], [4.35, 5.27, 8.808], [6.373, 3.944, 7.198], [3.24, 8.841, 10.063], [0.784, 9.171, 7.566], [3.167, 4.187, 8.688], [4.594, 4.294, 11.774], [5.136, 2.74, 12.019], [6.188, 0.344, 5.669], [8.029, 0.079, 7.514], [1.421, 7.861, 8.252], [9.017, 1.058, 11.346], [2.064, 2.247, 7.44], [4.922, 0.519, 8.021], [6.531, 2.371, 11.305], [10.311, 8.581, 6.429], [8.949, 4.845, 6.18], [3.718, 6.763, 8.887], [5.897, 8.29, 9.401], [9.545, 10.099, 11.716], [8.328, 4.818, 8.947], [4.832, 1.044, 9.536], [1.906, 10.106, 6.883], [2.13, 1.106, 6.306], [3.123, 1.044, 14.084], [5.07, 1.144, 6.521], [5.334, 5.141, 7.539], [4.813, 8.823, 10.536], [7.329, 9.11, 13.675], [6.127, 1.964, 9.815], [7.151, 5.942, 9.09], [7.746, 10.481, 5.908], [3.649, 1.097, 5.723], [9.071, 6.394, 5.675], [4.948, 4.884, 10.289], [7.413, 3.748, 11.421], [9.815, 1.931, 7.408], [0.899, 1.515, 5.308], [7.51, 1.267, 12.027], [9.45, 4.824, 7.737], [9.256, 0.728, 8.347], [8.181, 7.773, 7.835], [7.981, 8.925, 5.469], [5.613, 5.117, 12.774], [5.47, 7.931, 15.611], [8.751, 1.072, 5.191], [1.368, 7.234, 14.733], [8.033, 6.068, 12.506], [1.232, 2.962, 10.024], [2.104, 8.747, 19.458], [7.414, 8.848, 23.097], [5.591, 7.448, 17.486], [9.164, 6.264, 21.998], [5.662, 1.012, 21.996], [3.955, 4.787, 19.391], [5.662, 6.261, 21.999], [5.571, 5.076, 15.455], [7.174, 4.812, 19.463], [7.4, 0.612, 17.864], [9.105, 1.787, 17.912], [3.86, 6.02, 17.715], [2.161, 10.143, 23.467], [9.246, 0.785, 19.781], [0.417, 4.855, 21.519], [2.243, 6.067, 19.852], [0.413, 8.85, 23.098], [2.162, 6.262, 22.003], [0.409, 10.104, 21.514], [2.038, 0.777, 19.826], [4.05, 3.289, 17.938], [3.911, 10.1, 21.512], [0.413, 3.598, 23.1], [7.414, 2.125, 21.708], [2.16, 2.449, 23.523], [5.628, 3.498, 19.749], [9.265, 7.1, 17.898], [9.218, 8.625, 19.606], [9.138, 5.777, 19.62], [9.164, 7.699, 23.525], [9.051, 5.549, 16.466], [5.662, 10.14, 23.468], [7.456, 9.684, 19.33], [0.414, 7.381, 21.708], [6.783, 5.669, 17.701], [2.272, 1.521, 12.799], [9.161, 10.141, 23.472], [3.95, 9.856, 19.347], [9.164, 1.013, 21.997], [3.913, 8.848, 23.096], [0.378, 9.846, 19.362], [2.162, 7.702, 23.526], [5.716, 0.668, 19.896], [7.748, 3.198, 18.42], [7.415, 10.098, 21.512], [3.912, 7.374, 21.71], [5.714, 8.71, 19.306], [3.886, 8.605, 17.751], [2.183, 8.035, 15.874], [5.738, 2.025, 18.336], [0.412, 2.132, 21.705], [2.221, 2.102, 18.168], [10.764, 8.501, 17.61], [7.414, 7.375, 21.709], [9.16, 4.89, 23.469], [2.26, 7.411, 17.89], [1.23, 5.712, 15.158], [7.599, 8.2, 17.676], [5.663, 2.448, 23.522], [3.909, 4.848, 21.516], [0.626, 4.769, 19.445], [5.998, 2.768, 16.441], [7.41, 4.849, 21.514], [3.912, 2.125, 21.708], [5.661, 4.89, 23.472], [3.911, 3.597, 23.099], [9.164, 2.449, 23.525], [2.16, 1.014, 21.994], [3.891, 2.376, 14.646], [5.663, 7.7, 23.523], [7.413, 3.596, 23.097], [2.162, 4.892, 23.479], [1.342, 3.156, 12.048], [2.041, 3.372, 16.554], [4.175, 3.766, 15.914], [10.156, 7.355, 11.986], [9.222, 9.114, 13.371], [10.554, 3.23, 18.28], [8.997, 2.753, 16.094], [9.246, 2.193, 14.098], [2.244, 3.529, 19.602], [4.271, 10.395, 13.839], [10.772, 4.224, 16.026], [7.299, 4.336, 16.088], [0.701, 9.88, 15.862], [0.441, 0.646, 17.631], [0.341, 3.232, 14.294], [5.58, 6.046, 19.917], [3.932, 0.874, 18.017], [2.131, 0.46, 15.248], [5.39, 8.799, 13.816], [0.698, 5.927, 17.828], [9.701, 0.175, 14.597], [7.759, 3.918, 14.039], [10.483, 8.135, 14.71]]}, "run_times": ["melt and quench of 2 cells with the learned potential PET-MAD, 64 runs (167 atoms): 2,352 to 5,204 s each on 4 vCPUs (AMD EPYC, Intel Xeon).", "r²SCAN relaxation, 128 runs (167 atoms): 99 to 1,208 s each on 16 vCPUs (AMD EPYC, Intel Xeon).", "HSE06 single point, 4 runs (167 atoms): 460 to 646 s each on 16 vCPUs (AMD EPYC)."]}